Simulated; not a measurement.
{"material": "GaN with Ca on 16.7% of the cation sites and Ti on 16.7% of the cation sites, stress-free", "series": ["GaN with 8 X on cation sites and 8 Ti on cation sites, in a cell of 48 formula units, stress-free: the element X changes", "GaN with n Ca on cation sites and n Ti on cation sites, in a cell of 48 formula units, stress-free: the number n changes", "GaN with 8 Ca on cation sites and 8 X on cation sites, in a cell of 48 formula units, stress-free: the element X changes"], "method": "Plane-wave PAW DFT in our DFT code, with static nuclei, in a neutral periodic cell of 48 formula units, Ga32Ca8Ti8N48. Structures were searched with the learned potential PET-MAD, which also proposed the steps, and relaxed on r²SCAN+rVV10's forces at the k-point (¼, ¼, ¼). Values in r²SCAN, PBEsol and LDA are each relaxed again in that functional, on its own lattice, and HSE06's are single points on the r²SCAN+rVV10 structures. Energies, gaps and charges are taken on four k-points that include Γ, after a search for lower electronic states, which also tries spin in the main method, and in the others if the gap is narrow. A gap is between the last filled and the first empty level there, a defect's included. The smooth cutoff is centred at 570 eV, or 510 eV in HSE06. The cell's size and c/a are free, and it keeps its hexagonal shape. The cations are in one fixed quasi-random arrangement. Coordinations are Hoppe's effective ones, with their weighted bond lengths. The dopants' and vacancies' sites aren't searched again in the reversed state, so it can differ in energy. Uniform reversal is a climbing elastic band on which the columns of atoms along c are held in step. The atoms are otherwise free. A barrier is its top over the starting state. That top wasn't tested for a second unstable direction, so a lower way may lie beside it. The polarisation is half the charge that a reversal moves along c, by Berry phases. Those phases, and the images' and the reversed state's energies, are at (¼, ¼, ¼). The steepest slope is the field along c at which the band's own path would run downhill throughout. Nothing is relaxed in a field, so it only estimates the intrinsic coercive field. Real films switch by nuclei and moving walls, at lower fields. The free path holds no atoms, and its barrier depends on the cell's size. It was searched with PET-MAD, on which its way between the saddles rests. The other methods have only the saddle that is highest in the main one.", "known_errors": ["The checks against measurements give mean differences, for r²SCAN+rVV10 unless another method is named. Our marks were set beforehand. A value's is in brackets, and changes between compositions or stresses have to be within 50% of their size, with 80% going the right way.", "The polarisation, against the remanent one of AlScN, AlBN, AlYN, AlGdN, GaScN and ZnMgO films: 7% off on 15 values (mark 10%); the changes are 37% off; 6 of 6 go the right way. This met our marks.", "The steepest slope of a uniform reversal's energy against its polarisation, in stress-free cells, against alloy films' coercive fields: 4.0 times as large on 9 values (mark 50%). This missed our marks. In clamped AlScN it's 6 times. Films switch by nuclei and moving walls.", "That slope's relative changes, against those of coercive fields: the changes are 39% off; 12 of 14 go the right way. This met our marks.", "Barriers have no measured values. Other dopants weren't checked, nor the effects of vacancies.", "VASP's r²SCAN+rVV10 differs by 1% on 6 barriers (of 228 meV per formula unit on average).", "In undoped crystals, on 24 barriers (of 409 meV per formula unit on average), the differences from the RPA are 3% for r²SCAN+rVV10, 4% for r²SCAN, 8% for PBEsol, 4% for LDA and 2% for HSE06.", "The free path is searched twice, the second time harder, and the lower sound one is kept. ", "Our DFT code warns that the Berry phases' mesh is coarse, but 2×2×4 k-points changed 7 polarisations by 0.2% at most.", "Another quasi-random arrangement of the dopants changed 12 uniform barriers by 4% on average, and 19 meV per formula unit at most."], "starting_state": {"r²SCAN+rVV10": {"a_A": 3.3, "c_A": 5.244, "c_over_a": 1.589, "mean_u": 0.3835, "least_and_most_buckling_of_a_column_A": [0.26, 0.74], "volume_per_cation_site_A3": 24.72, "by_element": {"Ga": {"coordination": 3.9, "bond_A": 1.955, "bader_charge_e": 1.64}, "Ca": {"coordination": 4.0, "bond_A": 2.279, "bader_charge_e": 1.45}, "Ti": {"coordination": 3.9, "bond_A": 1.926, "bader_charge_e": 2.02}, "N": {"coordination": 3.5, "bond_A": 1.962, "bader_charge_e": -1.67}}}, "gap_eV": {"r²SCAN+rVV10": 1.74, "HSE06": 2.61}}, "uniform_reversal": {"by the layered hexagonal structure": {"motion": "Each buckled layer flattens, and buckles the other way.", "barrier_meV_per_formula_unit": {"r²SCAN+rVV10": 270.3, "r²SCAN": 281.5, "PBEsol": 246.2, "LDA": 246.2, "HSE06": 284.6}, "polarisation_uC_per_cm2": {"r²SCAN+rVV10": 120.6, "r²SCAN": 120.2, "PBEsol": 120.5, "LDA": 122.6}, "steepest_slope_as_a_field_there_and_back_MV_per_cm": {"r²SCAN+rVV10": [26.7, 26.5], "r²SCAN": [28.1, 28.0], "PBEsol": [24.4, 24.4], "LDA": [24.4, 24.4]}, "reversed_state's_energy_meV_per_formula_unit": {"r²SCAN+rVV10": 0.4, "r²SCAN": 1.0, "PBEsol": 0.3, "LDA": -0.2}, "r²SCAN+rVV10": {"anions'_mean_travel_against_the_cations_A": 1.225, "effective_charge_of_an_anion_over_that_travel_e": -3.04, "images": {"charge_switched_uC_per_cm2": [0.0, 5.0, 13.1, 26.2, 47.5, 79.7, 119.0, 159.1, 191.5, 213.4, 227.1, 235.7, 241.1], "energy_meV_per_formula_unit": [0.0, 11.2, 44.0, 96.1, 165.2, 237.3, 270.0, 237.6, 168.6, 100.6, 46.9, 12.4, 0.4], "largest_force_left_eV_per_A": 0.05}}, "top": {"r²SCAN+rVV10": {"a_A": 3.449, "c_A": 4.604, "c_over_a": 1.335, "mean_u": 0.4997, "least_and_most_buckling_of_a_column_A": [-0.02, 0.01], "volume_per_cation_site_A3": 23.72, "by_element": {"Ga": {"coordination": 3.8, "bond_A": 1.984, "bader_charge_e": 1.66}, "Ca": {"coordination": 4.8, "bond_A": 2.276, "bader_charge_e": 1.43}, "Ti": {"coordination": 4.1, "bond_A": 1.976, "bader_charge_e": 2.05}, "N": {"coordination": 3.7, "bond_A": 2.003, "bader_charge_e": -1.69}}}, "gap_eV": {"r²SCAN+rVV10": 1.18, "HSE06": 2.0}}}}, "lowest_free_path_found": {"search": "PET-MAD relaxed 10 paths, towards 1 reversed state. The one that was kept, by its r²SCAN+rVV10 top, began as the route by the layered hexagonal structure, taken by single columns. It has 20 high summits in PET-MAD, of which r²SCAN+rVV10 refined 1.", "barrier_meV_per_formula_unit": {"r²SCAN+rVV10": 71.4, "r²SCAN": 68.8, "PBEsol": 65.6, "LDA": 69.7, "HSE06": 67.2}, "r²SCAN+rVV10": {"barrier_eV_per_cell": 3.43, "barrier_over_the_lowest_uniform_one": 0.26, "columns_at_the_top": {"under a fifth of the way": 7, "on their way": 2, "over four fifths of the way": 15}}, "top": {"r²SCAN+rVV10": {"a_A": 3.317, "c_A": 5.247, "c_over_a": 1.582, "mean_u": 0.5388, "least_and_most_buckling_of_a_column_A": [-0.75, 0.71], "volume_per_cation_site_A3": 25.0, "by_element": {"Ga": {"coordination": 3.9, "bond_A": 1.956, "bader_charge_e": 1.64}, "Ca": {"coordination": 3.9, "bond_A": 2.287, "bader_charge_e": 1.46}, "Ti": {"coordination": 3.9, "bond_A": 1.921, "bader_charge_e": 2.02}, "N": {"coordination": 3.5, "bond_A": 1.961, "bader_charge_e": -1.67}}}, "gap_eV": {"r²SCAN+rVV10": 1.6, "HSE06": 2.44}}}, "changes": {"from": "GaN, stress-free", "the barrier to uniform reversal by the layered hexagonal structure, in meV per formula unit": {"r²SCAN+rVV10": -219.9, "r²SCAN": -213.9, "PBEsol": -221.9, "LDA": -240.8, "HSE06": -205.1, "methods_agree_on_the_sign": "yes"}, "the barrier on the lowest free path found, in meV per formula unit": {"r²SCAN+rVV10": -54.8, "r²SCAN": -51.2, "PBEsol": -52.9, "LDA": -56.9, "HSE06": -49.2, "methods_agree_on_the_sign": "yes"}, "the polarisation that reverses by the layered hexagonal structure, in μC/cm²": {"r²SCAN+rVV10": -13.6, "r²SCAN": -13.3, "PBEsol": -13.2, "LDA": -14.0, "methods_agree_on_the_sign": "yes"}}, "r²SCAN+rVV10_structure_at_the_top_by_the_layered_hexagonal_structure": {"cell_A": [[10.348, 0.0, 0.0], [0.0, 11.949, 0.0], [0.0, 0.0, 9.209]], "fractional_positions": {"Ga": "0.0043 0.0111 0.9698; 0.1674 0.2533 0.9744; 0.0015 0.1613 0.2269; 0.9913 0.0003 0.4695; 0.1650 0.2517 0.4655; 0.9977 0.1712 0.7130; 0.1530 0.4196 0.7122; 0.9876 0.6698 0.2253; 0.1628 0.9186 0.2213; 0.9922 0.5000 0.4642; 0.9899 0.6662 0.7132; 0.1580 0.9103 0.7204; 0.3342 0.1630 0.2270; 0.5028 0.4119 0.2293; 0.5018 0.2524 0.4832; 0.3298 0.5030 0.9562; 0.5059 0.7344 0.9636; 0.5062 0.9122 0.2188; 0.5188 0.7458 0.4815; 0.5116 0.9098 0.7255; 0.8401 0.2501 0.9715; 0.6658 0.1716 0.2266; 0.6727 0.9982 0.4660; 0.8331 0.2479 0.4702; 0.6726 0.1669 0.7203; 0.8402 0.4135 0.7203; 0.6652 0.4917 0.9631; 0.8329 0.9252 0.2062; 0.6723 0.4977 0.4820; 0.8276 0.7574 0.4690; 0.6867 0.6659 0.7263; 0.8375 0.9251 0.7318", "Ca": "0.1706 0.4159 0.2207; 0.3335 0.9917 0.9723; 0.3380 0.9900 0.4700; 0.3247 0.1592 0.7162; 0.5045 0.4222 0.7191; 0.3340 0.6872 0.7197; 0.6604 0.0123 0.9734; 0.8327 0.7577 0.9668", "Ti": "0.9996 0.4988 0.9723; 0.1606 0.7468 0.9835; 0.1530 0.7481 0.4598; 0.5002 0.2581 0.9671; 0.3434 0.6644 0.2272; 0.3274 0.5032 0.4851; 0.8284 0.4126 0.2189; 0.6669 0.6593 0.2198", "N": "0.9987 0.9993 0.2248; 0.1643 0.2317 0.2263; 0.9962 0.1660 0.4690; 0.1584 0.4259 0.4688; 0.0069 0.0071 0.7139; 0.1443 0.2638 0.7122; 0.0046 0.1733 0.9704; 0.1650 0.4226 0.9652; 0.9757 0.5086 0.2057; 0.1624 0.7421 0.2234; 0.9895 0.6626 0.4601; 0.1387 0.8992 0.4591; 0.9936 0.5043 0.7282; 0.1375 0.7533 0.7192; 0.0149 0.6541 0.9766; 0.1408 0.9001 0.9819; 0.3315 0.9938 0.2209; 0.4997 0.2513 0.2147; 0.3360 0.1850 0.4619; 0.5020 0.4210 0.4682; 0.3337 0.9601 0.7196; 0.5166 0.2412 0.7396; 0.3347 0.1870 0.9814; 0.4924 0.4227 0.9792; 0.3569 0.5124 0.2408; 0.5070 0.7369 0.2297; 0.3306 0.6725 0.4620; 0.5267 0.9000 0.4510; 0.3107 0.5011 0.6981; 0.5354 0.7497 0.7173; 0.3318 0.6645 0.9869; 0.5097 0.8852 0.9922; 0.6710 0.0068 0.2333; 0.8396 0.2505 0.2234; 0.6668 0.1716 0.4624; 0.8349 0.4140 0.4608; 0.6686 0.0040 0.7064; 0.8337 0.2519 0.7187; 0.6706 0.1980 0.9853; 0.8346 0.4157 0.9787; 0.6682 0.4901 0.2239; 0.8267 0.7563 0.2268; 0.6748 0.6572 0.4529; 0.8348 0.9179 0.4757; 0.6946 0.5083 0.7211; 0.8371 0.7546 0.7087; 0.6568 0.6468 0.9918; 0.8495 0.9381 0.9615"}}, "run_times": ["one route's r²SCAN+rVV10 relaxations and elastic bands in our DFT code, with starts and steps from PET-MAD (96 atoms): 603 s on 8 vCPUs (AMD EPYC).", "a search for paths with PET-MAD, and its r²SCAN+rVV10 saddles in our DFT code, 2 runs (96 atoms): 2,295 to 6,014 s each on 16 vCPUs (AMD EPYC, Intel Xeon).", "r²SCAN+rVV10 single points in our DFT code, with a search for lower electronic states and Bader charges (96 atoms): 1,884 s on 8 vCPUs (Intel Xeon).", "the phases, bands and saddle relaxed again in r²SCAN, in our DFT code, with steps from PET-MAD (96 atoms): 715 s on 8 vCPUs (AMD EPYC).", "r²SCAN single points in our DFT code, with a search for lower electronic states (96 atoms): 630 s on 8 vCPUs (Intel Xeon).", "the phases, bands and saddle relaxed again in PBEsol, in our DFT code, with steps from PET-MAD (96 atoms): 368 s on 8 vCPUs (AMD EPYC).", "PBEsol single points in our DFT code, with a search for lower electronic states (96 atoms): 158 s on 8 vCPUs (Intel Xeon).", "the phases, bands and saddle relaxed again in LDA, in our DFT code, with steps from PET-MAD (96 atoms): 851 s on 8 vCPUs (Intel Xeon).", "LDA single points in our DFT code, with a search for lower electronic states (96 atoms): 372 s on 8 vCPUs (Intel Xeon).", "HSE06 single points in our DFT code, with a search for lower electronic states (96 atoms): 7,703 s on 16 vCPUs (Intel Xeon).", "r²SCAN+rVV10 single points in our DFT code, with a search for lower electronic states and Berry phases (96 atoms): 366 s on 16 vCPUs (AMD EPYC).", "r²SCAN single points in our DFT code, with a search for lower electronic states and Berry phases (96 atoms): 1,117 s on 8 vCPUs (Intel Xeon).", "PBEsol single points in our DFT code, with a search for lower electronic states and Berry phases (96 atoms): 220 s on 8 vCPUs (AMD EPYC).", "LDA single points in our DFT code, with a search for lower electronic states and Berry phases (96 atoms): 382 s on 8 vCPUs (AMD EPYC)."]}